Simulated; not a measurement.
{"formula": "BiSnBS4", "space_group": "P2_1", "property": "point defect", "of": {"defect": "Si on B's site"}, "method": {"name": "r²SCAN+rVV10 supercell at one k-point, searched from several starting structures in PBEsol, corrected for its size, and set against HSE06's band edges", "program": "VASP 6.6.1, with our DFT code for the band edges and the permittivity, and pydefect 0.10.1 for the correction"}, "notes": ["Charges from +1 to −1 were calculated, in a supercell of 56 atoms whose images lie 11.2 Å apart. There, at one mean-value k-point, away from Γ, VASP relaxed 13 defect structures with PBEsol, and then, with r²SCAN+rVV10, the best at each charge that the defect held. A relaxation stops, often at its first step in the second functional, once it is predicted to gain under 4 meV more in the first or 8 meV in the second, and that gain is counted. One that runs out of steps may have up to 50 meV left. The size correction (after Kumagai and Oba) uses a static permittivity of 11 to 56 by axis.", "Only the nearest neighbours are listed, so longer bonds may be left out.", "The remaining notes are on the crystal's structure and ground state.", "Without spin–orbit coupling, the gap in r²SCAN+rVV10 of a compound of Pb, Bi or Po can be far wider than the real one, as it is in PbTe and Bi₂Te₃.", "With spin–orbit coupling a gap in r²SCAN+rVV10 is usually too narrow, so it needn't be nearer the real one than the gap without."], "values": {"host_band_gap_eV": 2.05, "stable_charges": [1, 0, -1], "transition_levels": [{"charges": "+1/0", "above_valence_band_eV": 1.25, "below_conduction_band_eV": 0.8}, {"charges": "0/-1", "above_valence_band_eV": 1.59, "below_conduction_band_eV": 0.47}], "formation_energy_with_fermi_level_at_valence_band_top_eV": {"+1": -0.18, "0": 1.07, "-1": 2.65}, "formation_energy_with_fermi_level_in_mid_gap_eV": 0.84, "growth_for_these_energies": {"favours_the_defect": "most", "chemical_potentials_from_elements_at_0_K_eV": {"Si": -1.12, "B": -0.4}, "in_equilibrium_with": ["solid Bi₂S₃ from the Materials Project", "solid SnS from the Materials Project", "solid BS from our own calculations", "solid SnSiS₃ (structure by analogy)"]}, "unpaired_electrons": {"+1": 0, "0": 1, "-1": 0}, "capture_of_a_carrier": {"charge_before": 0, "captures": "hole", "zero_phonon_line_eV": 1.25, "relaxation_energy_eV": 0.64, "mean_phonon_energy_meV": 20, "huang_rhys_factor": 32.9, "classical_barrier_to_nonradiative_capture_eV": 0.14, "emission_peak_if_radiative_eV": 0.61, "emission_width_at_300_K_eV": 0.44}}, "structure": {"cell": {"a": 5.979, "b": 6.267, "c": 9.124, "beta": 107.63}, "sites": [["Bi", "2a", 0.1919, 0, 0.355], ["Sn", "2a", 0.2301, 0.0724, 0.9426], ["B", "2a", 0.3468, 0.4963, 0.3032], ["S", "2a", 0.0651, 0.4929, 0.3398], ["S", "2a", 0.0967, 0.4801, 0.9218], ["S", "2a", 0.4931, 0.251, 0.2826], ["S", "2a", 0.5035, 0.7403, 0.2988]], "relaxed_in": "r²SCAN+rVV10", "starting_structure": "a guess, made by putting other elements into another crystal's structure, and relaxing or resizing it with learned potentials"}, "ground_state": {"method": "r²SCAN+rVV10", "program": "our DFT code", "energy_above_hull_meV_per_atom": 0, "magnetic_order": "none"}, "notes_on_the_results": {"notes": ["Aligned by the mean electrostatic potential, HSE06's valence-band top lies 0.22 eV below r²SCAN+rVV10's, and its conduction-band bottom 0.16 eV above r²SCAN+rVV10's, whose gap is 1.67 eV with the supercell's settings. These values leave out spin–orbit coupling, which narrows the ground state's gap by 0.18 eV. Unless it is said below, a deep level stays put while those edges move, so its depth changes by that edge's shift.", "At a charge of +1, it has 4 S at 2.09 to 2.18 Å, where B had 3 S at 1.81 Å, and lies 0.8 Å off the site. At a charge of 0, with one unpaired electron and 70% of the atoms' spin on one Bi, it has 4 S at 2.08 to 2.15 Å, where B had 3 S at 1.81 Å, and lies 0.6 Å off the site. At a charge of −1, it has 4 S at 2.08 to 2.14 Å, where B had 3 S at 1.81 Å, and lies 0.5 Å off the site, and one S atom has moved 0.7 Å towards the defect's site.", "At a charge of 0 the defect can capture a hole from the valence-band top, which frees 1.25 eV. The atoms then move, by 9.5 amu^½ Å in mass-weighted distance, and give 0.64 eV to phonons, so the emission peaks at 0.61 eV. Of that relaxation, 0.14 eV is the correction for the cell's size, mostly for the ions' polarisation beyond it. The motion and its forces are only those within the cell. By the forces that set off that motion, the phonons' mean energy is 20 meV, and so the Huang–Rhys factor is 33. That makes the band 0.26 eV wide at half its height in the cold, and 0.44 eV at 300 K. The two states' parabolas cross 0.14 eV up, which is the classical barrier to capture without light. Any error in HSE06's gap passes into these energies. Stiff modes rule the phonons' mean energy, so the Huang–Rhys factor is a lower bound. In our tests in GaN, this method's emission peaks were 0.15 to 0.9 eV too low.", "With the Fermi level less than 0.18 eV above the valence-band top its energy is below zero, so it would form until it had pushed the Fermi level back. The supercell's shape and volume were held, and the strain around this Si reaches its images, so the formation energies may be too high or too low."], "on_the_method": {"known_error": "Twenty donors' levels were 0.15 eV from measured ones on average, but the seven deeper than 0.1 eV were 0.4 off and the worst 1.4; formation energies were 0.5 eV off for Schottky and Frenkel pairs, nearly all in halides, and a like calculation of neutral oxygen vacancies was 0.8 eV off."}}, "run_times": {"this_property": ["Our DFT code, r²SCAN single point, 2 runs (14 atoms): 10 s (30 k-points) and 26 s (120 k-points) on 4 vCPUs (AMD EPYC).", "Our DFT code, r²SCAN single point with band energies (14 atoms, 30 k-points, bands at 100 k-points): 16 s on 16 vCPUs (AMD EPYC).", "Our DFT code, r²SCAN single point with band energies, 2 runs (14 atoms, 30 k-points): 22 s (bands at 35 k-points) and 26 s (bands at 40 k-points) on 4 vCPUs (AMD EPYC).", "Our DFT code, HSE06 single point with band energies (14 atoms, 30 k-points, bands at 5 k-points): 88 s on 16 vCPUs (AMD EPYC).", "Our DFT code, r²SCAN single point with band energies (14 atoms, 60 k-points, bands at 4 k-points): 20 s on 4 vCPUs (AMD EPYC).", "Our DFT code, r²SCAN DFPT Γ-point phonons, permittivity and Born charges with their ground state (14 atoms, 60 k-points, further k-points of its own for the field's response): 61 s on 16 vCPUs (AMD EPYC).", "Our DFT code, r²SCAN DFPT Γ-point phonons with their ground state (14 atoms, 200 k-points): 87 s on 16 vCPUs (AMD EPYC).", "pydefect, finite-size charge corrections, 15 runs: 2 to 3 s each on 4 vCPUs (AMD EPYC), summing to 32 s.", "Its runs, timed or not, include those on the perfect crystal, and any on an element, but not those behind its hull of competing phases."]}}